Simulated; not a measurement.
{"formula": "CsLiSnBr6", "space_group": "P312", "property": "relaxed structure and formation energy", "method": {"name": "r²SCAN+rVV10", "program": "dft"}, "notes": ["A learned potential took the relaxation's first steps, and DFT finished it. No distortion of lower symmetry was looked for, except any that an order of spins or orbitals brings, so the crystal may be unstable against one.", "The values with spin–orbit coupling rest on a further run, with no atom moved. All the others leave it out.", "The hull is built from a list of measured and predicted phases of these elements, in the same method. Most of those were relaxed by a learned potential and then loosely by DFT, which in a few left the potential's cell as it was.", "The formation energy is relative to bcc Cs, bcc Li, grey Sn and solid Br₂.", "Our list of phases has no other structure of this formula, so none was compared.", "The gap of a halide in r²SCAN+rVV10 is typically 25 to 35% too narrow, by our tests."], "structure": {"cell": {"a": 6.845, "c": 8.153}, "sites": [["Cs", "1a", 0, 0, 0], ["Li", "1d", "1/3", "2/3", 0.5], ["Sn", "1f", "2/3", "1/3", 0.5], ["Br", "6l", 0.3662, 0.0091, 0.6856]], "relaxed_in": "r²SCAN+rVV10", "before_relaxation": {"source": "a calculated one from the Alexandria database", "space_group": "P312", "cell": {"a": 7.062, "c": 8.211}, "sites": [["Cs", "1a", 0, 0, 0], ["Li", "1d", "1/3", "2/3", 0.5], ["Sn", "1f", "2/3", "1/3", 0.5], ["Br", "6l", 0.3757, 0.0113, 0.687]]}}, "values": {"formation_energy_eV_per_atom": -1.259, "energy_above_hull_meV_per_atom": 74, "cohesive_energy_eV_per_atom": 2.9, "band_gap_eV": 2.43, "gap_is_direct": false, "least_direct_gap_eV": 2.48, "density_g_per_cm3": 3.7, "volume_Å3_per_atom": 36.76, "magnetic_order": "none", "formation_energy_with_spin_orbit_eV_per_atom": -1.256, "band_gap_with_spin_orbit_eV": 2.35, "least_direct_gap_with_spin_orbit_eV": 2.35, "dimensions_of_bonding": 3, "is_polar": false, "nearest_neighbours_Å": {"Sn–Br": 2.62, "Li–Br": 2.7, "Cs–Br": 3.56}, "neighbours": {"Cs": "6 Br at 3.56 Å", "Li": "6 Br at 2.70 Å [LiBr₆ octahedron, angles 83 to 95°]", "Sn": "6 Br at 2.62 Å [SnBr₆ octahedron, angles 86 to 94°]", "Br": "1 Sn at 2.62 Å, 1 Li at 2.70 Å and 1 Cs at 3.56 Å"}, "shortest_distances_of_other_pairs_Å": {"Li–Sn": 3.95}, "lowest_mixture_of_other_formulas": [{"formula": "Cs2SnBr6", "space_group": "Fm-3m", "share_of_atoms": 0.5, "formation_energy_eV_per_atom": -1.459, "structure_is_from": "the Materials Project"}, {"formula": "Li2SnBr6", "space_group": "P-31m", "share_of_atoms": 0.5, "formation_energy_eV_per_atom": -1.208, "structure_is_by_analogy": true}], "energy_above_that_mixture_meV_per_atom": 74}, "notes_on_the_results": {"notes": ["Through its 6 Br, Li shares edges with 3 Sn. Through its 6 Br, Sn shares edges with 3 Li. That count leaves out Cs.", "No moments survive from a start with parallel spins.", "The band gap is indirect, from a point near k = (0.33, 0.33, 0.4) to Γ. The least direct gap lies at Γ. Here k is in the reciprocal axes of the conventional cell."], "on_the_method": {"known_error": "On compounds with a large volume per atom in our tests, it missed measured formation enthalpies by 0.06 eV per atom and volumes by 1.7% on average. Its competing phases and elements may have used any of our builds. Put on one zero, their energies agreed within 0.13 meV per atom in nine of ten, but about one magnetic run in fifty ended in another state."}}, "run_times": {"relaxation_and_ground_state": ["The learned potential PET-MAD, first guess at the structure, which DFT may not use (9 atoms): 9 s on 4 vCPUs (AMD EPYC).", "r²SCAN+rVV10 single point, 2 runs (9 atoms): 9 s (3×3×3 k-mesh) and 27 s (48 k-points, spin-polarised) on 4 vCPUs (Intel Xeon).", "r²SCAN+rVV10 relaxation (9 atoms, 48 k-points, 6 steps): 24 s on 4 vCPUs (Intel Xeon).", "r²SCAN+rVV10 relaxation (9 atoms, 150 k-points, 2 steps): 13 s on 16 vCPUs (Intel Xeon).", "r²SCAN+rVV10 single point with band energies, 3 runs (9 atoms, 48 k-points): from 17 s (bands at 12 k-points) to 27 s (bands at 39 k-points) on 4 vCPUs (Intel Xeon), summing to 66 s.", "r²SCAN+rVV10+SOC single point with band energies (9 atoms, 3×3×3 k-mesh, bands at 10 k-points): 10 s on 16 vCPUs (Intel Xeon).", "Together these used 15 vCPU-minutes."]}}